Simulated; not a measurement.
{"formula": "Ba2Sn2Sb2As", "space_group": "C2/m", "property": "Mössbauer parameters", "of": {"nucleus": "121Sb"}, "method": {"name": "r²SCAN+rVV10", "program": "dft", "known_error": "In our tests its isomer shifts missed 16 measured ones by 0.5 mm/s on average, and its quadrupole couplings missed 83 measured ones of various elements, three of them Sb's, by 10% in the median."}, "notes": ["The parameters are for atoms at rest. Velocities are for the γ ray of 37.13 keV. The coupling is eQVzz, for the ground level's tabulated quadrupole moment Q of −543 mb (Stone, IAEA, INDC(NDS)-0833, 2021).", "The isomer shift is against InSb, from the density at the nucleus by a straight line that is fitted to the measured shifts of 16 sites. In our tests that line put InSb itself at +0.47 mm/s, and not at zero. How well it ranks similar crystals hasn't been tested.", "Spin–orbit coupling is left out, which can move the gradients at and beside Sn and Sb. In our tests it moved some heavy elements' by next to nothing, and Bi's in Bi₂Se₃ by over half."], "caution": "The crystal's structure or ground state is in some doubt; see the notes after the results.", "structure": {"cell": {"a": 13.2, "b": 4.241, "c": 9.568, "beta": 118.53}, "sites": [["Ba", "4i", 0.4537, 0, 0.7112], ["Sn", "4i", 0.2303, 0, 0.1198], ["Sb", "4i", 0.1661, 0, 0.647], ["As", "2a", 0, 0, 0]], "relaxed_in": "r²SCAN+rVV10", "starting_structure": "a calculated one from the Alexandria database"}, "values": {"sites": {"Sb": {"isomer_shift_mm_per_s": -0.32, "quadrupole_coupling_mm_per_s": 9.38, "Vzz_1e21_V_per_m2": -21.4, "asymmetry": 0.35, "Vzz_axis": "at 86° to its shortest bond (to Sn)"}}}, "ground_state": {"method": "r²SCAN+rVV10", "program": "dft", "energy_above_hull_meV_per_atom": 68, "magnetic_order": "none"}, "notes_on_the_results": {"notes": ["By Löwdin's projections, Sb's valence shell holds 1.61 s and 3.62 p electrons, of which the p orbital along the axis of Vzz holds 1.39 electrons, and the two across it 1.12 each on average. These counts move charge from anions to cations, so they compare only between sites with like neighbours, and to about 0.03 electron. In our tests such counts followed large changes of a gradient, but not always those of about 10%. In a few test crystals an s electron was worth about −19 mm/s of shift, and a p electron +1.", "The remaining notes are on the crystal's structure and ground state.", "The crystal's relaxation moved far from the starting structure."]}, "run_times": {"this_property": ["r²SCAN+rVV10 single point with electric field gradients, 2 runs (7 atoms): 21 s (800 k-points) and 34 s (1,701 k-points) on 16 vCPUs (AMD EPYC).", "r²SCAN+rVV10 single point (7 atoms, 432 k-points): 18 s on 16 vCPUs (AMD EPYC).", "Together these used 19 vCPU-minutes."]}}